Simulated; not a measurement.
{"formula": "Sc6CP2Se3", "space_group": "C2/m", "property": "optical response and colour of a metal", "method": {"name": "r²SCAN", "program": "dft", "known_error": "In our tests on 21 metals, its reflectance near 633 nm missed the measured one by 4 percentage points in the median, but by 19 to 28 in copper, TiN and AuAl₂, and in an earlier test by 38 in VN."}, "notes": ["The spectrum is that of independent particles, without local fields or spin–orbit coupling. The free electrons' damping isn't calculated, but taken as 0.1 eV. The transitions between bands are smeared by 0.1 eV, and their lifetimes, which would smooth peaks and dips, are left out.", "A reflectance is a flat surface's at normal incidence, and the colour is that of its mirror reflection in daylight. They and ε are means over polarisations. The film is free-standing and has that mean ε, and the sunlight is AM1.5G. The sphere is far smaller than the wavelength, and a value for a range is a mean over photon energy.", "The lowest plasmon is taken as the first energy at which ε₁ rises through zero with an ε₂ under 2, or under 5 if that zero is sharp. The strongest peak of energy loss can lie far higher."], "values": {"unscreened_plasma_energy_of_free_electrons_eV": 3.49, "least_unscreened_plasma_energy_over_polarisations_eV": 2.8, "polarisation_of_plasmon_and_onset": "in the direction in which the crystal conducts best", "lowest_plasmon_eV": 1.3, "interband_onset_eV": null, "width_of_clear_window_above_plasmon_eV": 0.0, "reflectance_percent": {"450 nm": 35, "550 nm": 35, "633 nm": 30, "650 nm": 29}, "permittivity_at_633_nm": {"ε1": 10, "ε2": 4.4}, "interband_ε2": {"0.5 eV": 8.0, "0.75 eV": 4.8, "1 eV": 3.0, "1.25 eV": 2.0, "1.5 eV": 2.2, "2 eV": 4.6, "3 eV": 8.9, "5 eV": 9.9}, "colour_CIELAB": {"L*": 65, "a*": -4, "b*": -2, "C*": 5}, "sunlight_absorbed_by_an_opaque_piece_percent": 63, "daylight_through_a_10_nm_film_percent": 45, "width_of_hyperbolic_range_eV": 0.12, "absorption_of_a_small_sphere_in_water_um2_per_um3": {"400 to 700 nm": 9.8, "700 to 1350 nm": 11}, "mean_interband_ε2_from_800_to_2500_nm": 3.5}, "structure": {"cell": {"a": 16.459, "b": 3.688, "c": 7.584, "beta": 104.47}, "sites": [["Sc", "4i", 0.1446, 0, 0.0816], ["Sc", "4i", 0.1686, 0, 0.5711], ["Sc", "4i", 0.498, 0, 0.7913], ["C", "2a", 0, 0, 0], ["P", "4i", 0.3343, 0, 0.6694], ["Se", "2c", 0, 0, 0.5], ["Se", "4i", 0.3308, 0, 0.1641]], "relaxed_in": "r²SCAN", "starting_structure": "a calculated one from the Alexandria database"}, "ground_state": {"method": "r²SCAN", "program": "dft", "energy_above_hull_meV_per_atom": 19, "magnetic_order": "none"}, "notes_on_the_results": {"notes": ["The free electrons' plasma energy is 3.49 eV (4.0 along b, 3.5 at 43° from c and 2.8 at 29° from a). The plasmon is given for light polarised in the direction in which the crystal conducts best. With the transitions between bands, the lowest plasmon lies at 1.30 eV, where that polarisation's ε₁ rises through zero and ε₂, with the free electrons' part, is 2.2. With such a loss a zero counts only if its width is under a fifth of its energy, and this one's width is 0.22 eV, which depends on the assumed damping.", "Up to 8 eV, the mean ε₂ of the transitions between bands has a local peak of 9.9 at 5.1 eV. For light polarised in the direction in which the crystal conducts best, the ε₂ of the transitions between bands is already over 1 at 0.3 eV, the lowest energy that is looked at, so no onset is given. It is over 1 at the plasmon, so no clear window, in which it would stay under 1, opens there.", "At 633 nm, depending on the polarisation, the reflectance runs from 28 to 32%, a contrast of 4 points.", "Between 0.5 and 5 eV, a small sphere of it in water absorbs with its most prominent peak at 1.16 eV, where its cross-section for each volume is 25 μm² per μm³ and ε is −3.1 + 2.8i for the polarisation that absorbs most. By 5 eV that cross-section has risen further, to 40. The sphere's plasmon needs ε₁ near −3.5 and a small ε₂.", "From 1.05 eV to 1.17 eV the crystal is hyperbolic: ε₁ is negative for one polarisation and positive for another, and in both larger in size than ε₂. The loss matters least at 1.09 eV, where ε is −4.9 + 3.2i along b and 3.5 + 2.4i at 34° from a. Its lower end is set by the positive ε₁, and just beyond it ε is 2.5 + 2.6i at 34° from a. Its upper end is set by the negative ε₁, and just beyond it ε is −2.6 + 2.7i along b."]}, "run_times": {"this_property": ["r²SCAN single point with independent-particle optics (12 atoms, 288 k-points, 160 bands, k·p interpolation between the k-points): 50 s on 16 vCPUs (AMD EPYC)."]}}